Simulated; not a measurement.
{"formula": "C14H9LaN2O10", "space_group": "P-1", "property": "band gap under pressure", "method": {"name": "r²SCAN+rVV10, from cells of slightly less and more volume with the shape and atoms relaxed, at 0 K", "program": "dft", "known_error": "In our tests of r²SCAN on nine mostly stiff crystals without moments, the gap's dE/d ln V was on average 1.0 eV from the measured one and its dE/dP 7 meV per GPa, though a soft crystal's error per GPa can be many times that."}, "notes": ["Its molecules, chains or layers are only weakly bound to one another, so the modulus, and any slope per GPa, is rough.", "The remaining notes are on the crystal's structure and ground state.", "The gap in r²SCAN+rVV10 is typically 20 to 30% too narrow, by our tests."], "values": {"gap_slope_with_pressure_meV_per_GPa": -89.3, "gap_slope_with_log_volume_eV": 1.74, "least_direct_gap_slope_with_log_volume_eV": 1.15, "hydrostatic_bulk_modulus_GPa": 19.5}, "structure": {"cell": {"a": 6.971, "b": 9.957, "c": 11, "alpha": 71.28, "beta": 76.82, "gamma": 78.05}, "sites": [["N", "2i", 0.0573, 0.3073, 0.2428], ["N", "2i", 0.2684, 0.2601, 0.0254], ["H", "2i", 0.1341, 0.6515, 0.1008], ["H", "2i", 0.1894, 0.8982, 0.9295], ["H", "2i", 0.1791, 0.5466, 0.5198], ["H", "2i", 0.2691, 0.8334, 0.8122], ["H", "2i", 0.2695, 0.0321, 0.4818], ["H", "2i", 0.2945, 0.6132, 0.9305], ["H", "2i", 0.3359, 0.3678, 0.4753], ["H", "2i", 0.3982, 0.1493, 0.3794], ["H", "2i", 0.4729, 0.6984, 0.28], ["La", "2i", 0.152, 0.0276, 0.2324], ["C", "2i", 0.0289, 0.427, 0.7072], ["C", "2i", 0.0495, 0.6776, 0.6444], ["C", "2i", 0.0847, 0.5575, 0.1749], ["C", "2i", 0.0854, 0.2809, 0.6821], ["C", "2i", 0.0931, 0.5485, 0.6142], ["C", "2i", 0.127, 0.422, 0.1539], ["C", "2i", 0.1274, 0.8101, 0.5506], ["C", "2i", 0.2448, 0.3948, 0.032], ["C", "2i", 0.3206, 0.5035, 0.9269], ["C", "2i", 0.3646, 0.2305, 0.9153], ["C", "2i", 0.3664, 0.0806, 0.9113], ["C", "2i", 0.4254, 0.471, 0.8139], ["C", "2i", 0.4503, 0.3312, 0.8072], ["C", "2i", 0.499, 0.4094, 0.2979], ["O", "2i", -0.0017, 0.8196, 0.2348], ["O", "2i", 0.1201, 0.9115, 0.5987], ["O", "2i", 0.1529, 0.845, 0.8781], ["O", "2i", 0.1927, 0.8108, 0.4352], ["O", "2i", 0.2117, 0.2689, 0.5833], ["O", "2i", 0.25, 0.0057, 1.0013], ["O", "2i", 0.3232, 0.0728, 0.39], ["O", "2i", 0.4042, 0.4472, 0.401], ["O", "2i", 0.4715, 0.7129, 0.7116], ["O", "2i", 0.4797, 0.0392, 0.8208]], "relaxed_in": "r²SCAN+rVV10", "starting_structure": "a measured one from the Crystallography Open Database"}, "ground_state": {"method": "r²SCAN+rVV10", "program": "dft", "energy_above_hull_meV_per_atom": 161, "band_gap_eV": 2.68, "magnetic_order": "none"}, "notes_on_the_results": {"notes": ["With 2% less and more volume (steps of 0.02 in ln V), and the shape and atoms relaxed, the pressure changes by +0.43 and −0.35 GPa, which is a bulk modulus of 19.5 GPa. Each 1% of volume changes a by 0.77%, b by 0.04% and c by 0.26%, and the angles too.", "The r²SCAN+rVV10 gap changes by −36 meV when squeezed and by +33 meV when stretched, so dE/d ln V is 1.74 eV and dE/dP is −89.3 meV per GPa.", "The least direct gap changes by −25 meV when squeezed and by +22 meV when stretched, so its dE/d ln V is 1.15 eV and its dE/dP is −59.2 meV per GPa."]}, "run_times": {"this_property": ["r²SCAN+rVV10 relaxation in a fixed cell, 9 runs (72 atoms, 60 k-points): from 31 s (1 step) to 2.3 min (9 steps) on 16 vCPUs, summing to 12 min.", "r²SCAN+rVV10 single point with band energies, 3 runs (72 atoms, 18 k-points): from 24 s (bands at 51 k-points) to 36 s (bands at 66 k-points) on 16 vCPUs (Intel Xeon), summing to 84 s.", "Together these used 3.7 vCPU-hours."]}}